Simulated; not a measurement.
{"formula": "Sm3InN", "space_group": "Pm-3m", "property": "Raman spectrum", "method": {"name": "harmonic modes at Γ, from force constants by perturbation theory in r²SCAN", "program": "Our DFT code, with our own scripts for the modes and their symmetries", "known_error": "In our tests on 8 metals, half of 23 measured Raman lines were met within 2.1%, but three were 13 to 15% off."}, "notes": ["The k-points can move a metal's low modes far: in our tests a denser mesh raised one by half in one metal, and made a large imaginary one real in another.", "Our tests of these vibrations against measurement had no crystal with a partly filled 4f shell in the core.", "The remaining notes are on the crystal's structure and ground state.", "Sm is calculated as trivalent, with its 4f electrons held in the core, so their moment and levels are left out. Its PAW file is pslibrary's, regenerated with an added f projector that was set by agreement with VASP."], "values": {"lines_allowed_by_symmetry": 0, "strongest_line_cm-1": null, "strongest_line_percent_of_area": null, "strongest_line_efficiency_1e-9_per_cm_per_sr": 0, "total_efficiency_1e-9_per_cm_per_sr": 0, "lines": [], "optical_modes_by_where_symmetry_allows_them": {"infrared": "3T1u", "neither Raman nor infrared": "T2u"}}, "structure": {"cell": {"a": 4.936}, "sites": [["Sm", "3c", 0, 0.5, 0.5], ["In", "1a", 0, 0, 0], ["N", "1b", 0.5, 0.5, 0.5]], "relaxed_in": "r²SCAN", "starting_structure": "a measured one from the Crystallography Open Database"}, "ground_state": {"method": "r²SCAN", "program": "our DFT code", "energy_above_hull_meV_per_atom": 0, "magnetic_order_without_4f_moments": "none"}, "notes_on_the_results": {"notes": ["There is no first-order Raman line. Weaker scattering by pairs of phonons isn't calculated.", "A separate calculation of its harmonic spectrum, by frozen waves, found no imaginary mode at its own wavevectors."]}, "run_times": {"this_property": ["Our DFT code, r²SCAN DFPT Γ-point phonons with their ground state (5 atoms, 686 k-points): 48 s on 16 vCPUs (Intel Xeon)."]}}